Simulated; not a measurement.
{"material": "amorphous SiO₂/largely crystalline HfO₂ with an oxide layer of 75% Sr and 25% Al", "family": "dipole layers between amorphous silica and largely crystalline hafnia", "design": {"dopant": "Al", "codopant": "Sr", "share": 75}, "added_cations_1e14_per_cm2": {"Al": 1.81, "Sr": 5.44}, "method": "Learned potentials made this structure. NEP89 quenched the two films, and PET-MAD relaxed them, and then, with every mass set to 25 u, melted the middle of the stack at 5000 K, held it at 3200 K for 4.5 ps, cooled it to 1400 K in 9 ps and then to 100 K, and relaxed it. r²SCAN at 500 eV (PAW, Γ point, dipole correction) then relaxed it for up to 12 steps, towards 0.12 eV/Å. Atoms tagged 0 stayed where the potentials put them, and those tagged 2 moved as one body. The undoped stacks' and crystalline oxides' values were calculated beforehand in the DFT code, with the same PAW files. A threshold shift is the vacuum step of a blank, which is the same stack with a layer of HfO₂, less this stack's.", "check_against_measurements": "This method missed its check: for six elements, differences between mean shifts were 0.32 V off, where 0.25 was allowed and predicting no change gives 0.44. That supports a large change's direction, and not its size. The other quantities are unchecked. Measured with Al alone, in other stacks: +40 mV for each 10¹⁴/cm² (Suarez-Segovia et al., IEEE Electron Device Letters), and +0.12 V for 0.56 nm of its oxide (Zheng et al., IEEE Transactions on Electron Devices, 2022). Measured with Sr alone, in other stacks: the most negative of five caps of unknown dose (Kirsch et al., Applied Physics Letters, 2008), whose shifts were 0.25 to 0.6 V in size (Sivasubramani et al., VLSI Symposium 2007).", "limits": "There is no silicon channel, gate metal or fixed charge, and the layer was put at the interface by hand. The potentials have no explicit long-range electrostatics. PET-MAD's energies favour large dipoles more than r²SCAN's do, so it probably exaggerates differences between layers. The slab's free faces can set its gap. The melt's height is fixed by an assumed volume for each oxide, which the added thickness mostly repeats.", "note": "This is one small glass. Its step scatters from glass to glass by 0.6 to 1.2 V, depending on the layer, so only the mean of many is a prediction. A state's shares are as the DFT code divides it among the atoms, and another division would give other shares.", "zero_of_the_shifts": "The blank only adds HfO₂ to HfO₂, which should shift nothing, yet its vacuum step lies 0.26 ± 0.05 V from that of the stack with no layer, for an unknown cause. So the zero of these shifts is unsure by about that much, and those from the blank were mostly more negative than the measured ones.", "threshold_shift_of_all_cells_V": {"mean": -0.864, "standard_error": 0.083, "cells": 128, "mean_from_the_stack_with_no_layer": -0.599}, "r2SCAN": {"vacuum_step_hafnia_less_silica_eV": 1.741, "slab_gap_eV": 2.682, "highest_filled_state_shares": {"O": 0.95, "Si": 0.0, "Hf": 0.05, "Sr": 0.0, "Al": 0.0}, "lowest_empty_state_shares": {"O": 0.67, "Si": 0.32, "Hf": 0.0, "Sr": 0.01, "Al": 0.0}, "threshold_shift_V": -2.195, "largest_force_left_eV_per_angstrom": 0.089, "dopants": {"Al": {"effective_coordination_number": 4.45, "oxygen_bond_angstrom": 1.838, "share_of_its_oxygens_on_Si": 0.4, "share_of_its_oxygens_on_Hf": 0.7}, "Sr": {"effective_coordination_number": 4.98, "oxygen_bond_angstrom": 2.522, "share_of_its_oxygens_on_Si": 0.35, "share_of_its_oxygens_on_Hf": 0.73}}, "Si_O_Si_bridges": 43, "oxygens_on_one_Si": 9, "O_O_bonds": 0}, "structure_from_the_learned_potentials": {"cell_angstrom": [10.5, 10.5, 29.0], "elements": "O O Si Si Si O O O Si O O Si O O Si O Si O Si Si O O O O O Si O Si O O O O Si O Si Si O O Si O O O O Si O O O O O O Si O O Si O O O O O O Si O Si O Si Si O O O Si Si O O O O O O O Hf O O Hf O Hf O Hf Hf O Hf O Hf Hf O O Hf O O O Hf O O O O O O Hf O O Hf O O Hf O O Hf O Hf O Hf O Hf Hf Hf O Hf O Hf O O O Hf O O O O O O O O O Hf O O Hf O Sr O O O O Sr Al Sr Sr O Sr Al Sr O O O", "tags": "11100011100110011011101000011110000000100010011110101111001111101011100022111121112122111221121122212221122111211111211112212211121212112211111211111111111111111", "positions_angstrom": [[6.751, 8.898, 9.97], [1.205, 1.11, 10.695], [0.575, 8.07, 9.814], [5.177, 0.056, 6.852], [10.236, 8.836, 7.238], [8.065, 0.122, 8.551], [2.842, 2.645, 12.294], [1.125, 0.889, 13.447], [7.746, 1.659, 14.709], [1.141, 4.42, 7.632], [4.697, 5.555, 5.672], [3.12, 3.788, 10.913], [7.627, 1.963, 13.039], [2.021, 5.082, 5.267], [1.091, 3.98, 6.065], [1.911, 8.537, 10.61], [6.647, 0.922, 12.232], [6.965, 6.523, 6.815], [1.242, 1.791, 12.181], [4.929, 5.085, 9.489], [1.024, 6.598, 9.159], [5.476, 10.496, 8.415], [8.308, 6.591, 9.295], [4.266, 1.364, 6.453], [8.49, 2.088, 6.822], [3.159, 6.142, 5.797], [2.283, 10.496, 5.482], [6.732, 10.42, 9.426], [0.506, 5.096, 13.768], [1.824, 4.744, 11.358], [9.518, 5.321, 11.534], [9.384, 10.019, 6.442], [2.674, 8.983, 5.995], [4.204, 9.258, 6.573], [2.622, 1.268, 6.465], [8.585, 3.684, 6.479], [8.774, 4.814, 7.659], [2.877, 6.382, 7.384], [2.474, 1.112, 9.636], [6.706, 0.15, 6.246], [2.934, 7.616, 5.113], [1.292, 8.655, 6.827], [2.927, 9.582, 12.905], [8.154, 0.487, 6.973], [1.854, 2.555, 5.887], [0.162, 3.002, 12.19], [3.252, 5.013, 9.423], [4.642, 8.325, 11.467], [4.768, 4.187, 10.882], [9.471, 7.399, 7.045], [4.164, 2.335, 13.446], [7.084, 4.106, 5.888], [6.755, 1.017, 10.603], [0.415, 4.626, 12.258], [6.95, 9.928, 12.707], [8.847, 0.481, 14.954], [10.009, 3.853, 5.632], [5.543, 4.683, 8.035], [5.486, 6.535, 9.83], [9.909, 7.804, 10.983], [8.773, 6.622, 10.835], [7.334, 7.008, 11.614], [3.2, 9.254, 11.372], [2.164, 1.002, 8.025], [6.023, 7.737, 10.779], [2.068, 5.464, 8.448], [8.424, 7.028, 14.661], [3.466, 10.494, 10.305], [3.559, 1.572, 14.726], [8.352, 6.4, 7.678], [6.032, 5.204, 6.562], [10.206, 9.215, 8.819], [9.35, 3.346, 22.242], [1.845, 10.207, 21.623], [7.272, 7.528, 18.602], [10.101, 8.048, 19.612], [8.246, 3.022, 15.379], [2.026, 1.868, 20.021], [3.287, 8.607, 22.072], [3.242, 7.968, 20.138], [8.144, 5.522, 17.238], [10.047, 10.238, 16.438], [9.929, 8.691, 23.887], [5.805, 3.656, 20.898], [1.875, 1.612, 23.548], [3.056, 1.571, 21.885], [7.143, 9.739, 17.983], [4.941, 5.702, 21.04], [8.917, 6.238, 18.975], [4.104, 3.389, 22.038], [8.662, 1.428, 22.037], [9.819, 10.108, 19.67], [3.165, 2.802, 17.365], [6.786, 4.763, 22.782], [5.843, 0.098, 20.95], [5.407, 3.672, 16.459], [9.741, 7.041, 22.001], [7.188, 7.754, 23.813], [5.912, 6.627, 22.862], [0.751, 10.168, 18.263], [9.856, 10.182, 21.747], [1.48, 3.563, 21.748], [1.956, 8.659, 23.702], [10.164, 5.156, 20.32], [6.238, 1.152, 15.108], [0.602, 6.933, 23.462], [1.699, 6.822, 21.763], [4.7, 1.614, 20.436], [5.604, 7.324, 19.835], [5.314, 3.879, 19.018], [1.868, 5.038, 23.771], [4.848, 1.729, 16.596], [4.676, 3.82, 13.768], [5.923, 6.078, 15.071], [0.467, 3.289, 19.942], [7.79, 9.834, 19.971], [8.695, 5.25, 22.003], [4.678, 6.643, 18.13], [2.007, 1.276, 18.102], [8.852, 0.473, 17.954], [3.834, 4.727, 18.057], [2.999, 5.183, 22.063], [0.487, 3.395, 23.442], [2.462, 5.074, 19.581], [8.358, 8.55, 22.408], [9.871, 1.43, 23.73], [3.9, 8.718, 17.444], [0.514, 9.106, 14.971], [2.206, 7.725, 17.763], [7.355, 10.344, 22.406], [7.296, 7.072, 16.285], [9.892, 5.221, 23.783], [9.718, 1.717, 20.26], [5.372, 8.398, 21.625], [7.382, 6.996, 21.289], [5.368, 9.314, 19.152], [3.917, 6.774, 23.123], [4.283, 0.031, 22.31], [3.186, 9.146, 15.572], [3.673, 0.245, 17.608], [1.435, 6.957, 19.454], [7.717, 4.684, 20.088], [6.989, 2.042, 21.181], [0.663, 10.28, 23.336], [5.1, 1.384, 12.539], [1.067, 6.853, 15.821], [8.594, 8.744, 16.73], [3.184, 5.177, 16.039], [1.271, 0.868, 16.053], [3.014, 2.632, 9.772], [9.097, 8.958, 13.426], [4.743, 4.806, 15.264], [1.296, 3.27, 15.602], [7.659, 3.158, 17.87], [6.275, 1.076, 17.789], [7.827, 4.855, 13.855], [1.97, 10.215, 14.658], [5.135, 9.248, 14.184], [0.182, 6.099, 17.984], [5.86, 8.715, 16.523], [0.55, 2.851, 18.012]]}, "structure_after_r2SCAN": {"cell_angstrom": [10.5, 10.5, 29.0], "elements": "O O Si Si Si O O O Si O O Si O O Si O Si O Si Si O O O O O Si O Si O O O O Si O Si Si O O Si O O O O Si O O O O O O Si O O Si O O O O O O Si O Si O Si Si O O O Si Si O O O O O O O Hf O O Hf O Hf O Hf Hf O Hf O Hf Hf O O Hf O O O Hf O O O O O O Hf O O Hf O O Hf O O Hf O Hf O Hf O Hf Hf Hf O Hf O Hf O O O Hf O O O O O O O O O Hf O O Hf O Sr O O O O Sr Al Sr Sr O Sr Al Sr O O O", "tags": "11100011100110011011101000011110000000100010011110101111001111101011100022111121112122111221121122212221122111211111211112212211121212112211111211111111111111111", "positions_angstrom": [[6.738, 8.887, 9.926], [1.132, 1.11, 10.58], [0.554, 8.048, 9.803], [5.177, 0.056, 6.852], [10.236, 8.836, 7.238], [8.065, 0.122, 8.551], [2.711, 2.585, 12.218], [0.966, 0.815, 13.289], [7.632, 1.693, 14.604], [1.141, 4.42, 7.632], [4.697, 5.555, 5.672], [3.081, 3.745, 10.914], [7.493, 2.022, 12.94], [2.021, 5.082, 5.267], [1.091, 3.98, 6.065], [1.902, 8.514, 10.542], [6.532, 0.95, 12.168], [6.965, 6.523, 6.815], [1.116, 1.766, 12.079], [4.914, 5.073, 9.497], [0.996, 6.58, 9.129], [5.476, 10.496, 8.415], [8.275, 6.616, 9.269], [4.266, 1.364, 6.453], [8.49, 2.088, 6.822], [3.159, 6.142, 5.797], [2.283, 10.496, 5.482], [6.727, 10.418, 9.424], [0.422, 5.088, 13.655], [1.771, 4.709, 11.278], [9.456, 5.294, 11.423], [9.384, 10.019, 6.442], [2.674, 8.983, 5.995], [4.204, 9.258, 6.573], [2.622, 1.268, 6.465], [8.585, 3.684, 6.479], [8.774, 4.814, 7.659], [2.877, 6.382, 7.384], [2.454, 1.117, 9.623], [6.706, 0.15, 6.246], [2.934, 7.616, 5.113], [1.292, 8.655, 6.827], [2.855, 9.59, 12.817], [8.154, 0.487, 6.973], [1.854, 2.555, 5.887], [0.056, 2.99, 12.055], [3.252, 5.019, 9.399], [4.598, 8.324, 11.391], [4.736, 4.156, 10.868], [9.471, 7.399, 7.045], [4.027, 2.261, 13.368], [7.084, 4.106, 5.888], [6.715, 1.055, 10.543], [0.336, 4.6, 12.16], [6.817, 9.945, 12.609], [8.72, 0.51, 14.788], [10.009, 3.853, 5.632], [5.543, 4.683, 8.035], [5.477, 6.521, 9.818], [9.885, 7.787, 10.956], [8.732, 6.627, 10.813], [7.299, 7.018, 11.578], [3.166, 9.249, 11.311], [2.164, 1.002, 8.025], [5.997, 7.747, 10.759], [2.068, 5.464, 8.448], [8.233, 7.019, 14.47], [3.437, 10.486, 10.246], [3.438, 1.411, 14.592], [8.352, 6.4, 7.678], [6.032, 5.204, 6.562], [10.206, 9.215, 8.819], [9.147, 3.403, 22.031], [1.641, 10.264, 21.412], [7.118, 7.563, 18.372], [9.911, 8.084, 19.385], [8.177, 3.033, 15.283], [1.809, 1.923, 19.83], [3.084, 8.664, 21.861], [3.023, 8.068, 19.908], [7.932, 5.529, 17.016], [9.912, 10.25, 16.287], [9.726, 8.747, 23.676], [5.592, 3.692, 20.711], [1.672, 1.669, 23.337], [2.853, 1.627, 21.674], [6.981, 9.757, 17.792], [4.754, 5.76, 20.828], [8.752, 6.264, 18.739], [3.901, 3.446, 21.827], [8.458, 1.484, 21.826], [9.643, 10.136, 19.486], [2.978, 2.853, 17.172], [6.582, 4.82, 22.572], [5.641, 0.149, 20.748], [5.25, 3.693, 16.272], [9.538, 7.097, 21.79], [6.984, 7.81, 23.602], [5.709, 6.684, 22.65], [0.592, 10.206, 18.083], [9.652, 10.238, 21.536], [1.277, 3.619, 21.538], [1.753, 8.715, 23.491], [10.018, 5.239, 20.099], [6.109, 1.212, 14.976], [0.398, 6.99, 23.251], [1.495, 6.879, 21.552], [4.492, 1.661, 20.225], [5.474, 7.358, 19.658], [5.131, 3.914, 18.822], [1.664, 5.094, 23.56], [4.682, 1.759, 16.483], [4.46, 3.773, 13.654], [5.718, 6.106, 14.866], [0.241, 3.326, 19.777], [7.625, 9.846, 19.774], [8.492, 5.307, 21.792], [4.525, 6.681, 17.955], [1.831, 1.331, 17.932], [8.687, 0.48, 17.758], [3.659, 4.783, 17.888], [2.795, 5.24, 21.852], [0.284, 3.452, 23.232], [2.295, 5.13, 19.388], [8.154, 8.607, 22.197], [9.668, 1.487, 23.519], [3.714, 8.742, 17.367], [0.39, 9.14, 14.831], [2.025, 7.723, 17.589], [7.151, 10.4, 22.195], [7.103, 7.096, 16.106], [9.688, 5.278, 23.572], [9.49, 1.759, 20.044], [5.168, 8.455, 21.414], [7.175, 7.05, 21.078], [5.207, 9.34, 18.964], [3.714, 6.83, 22.912], [4.08, 0.088, 22.099], [3.016, 9.147, 15.466], [3.491, 0.292, 17.467], [1.232, 6.98, 19.272], [7.566, 4.744, 19.869], [6.795, 2.093, 20.936], [0.46, 10.337, 23.125], [4.973, 1.396, 12.392], [1.02, 6.913, 15.62], [8.394, 8.786, 16.472], [3.009, 5.222, 15.872], [1.094, 0.945, 15.885], [3.008, 2.632, 9.727], [8.96, 8.973, 13.366], [4.556, 4.823, 15.109], [0.955, 3.392, 15.577], [7.522, 3.153, 17.765], [6.111, 1.104, 17.646], [7.641, 4.842, 13.791], [1.855, 10.27, 14.574], [4.986, 9.261, 14.116], [-0.004, 6.122, 17.738], [5.669, 8.735, 16.377], [0.327, 2.885, 17.845]]}, "run_times": ["melt and quench of 2 cells with the learned potential PET-MAD, 64 runs (161 atoms): 2,512 to 5,317 s each on 4 vCPUs (AMD EPYC, Intel Xeon).", "r²SCAN relaxation, 128 runs (161 atoms): 124 to 1,238 s each on 16 vCPUs (AMD EPYC, Intel Xeon).", "HSE06 single point, 4 runs (161 atoms): 548 to 778 s each on 16 vCPUs (AMD EPYC, Intel Xeon)."]}